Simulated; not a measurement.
{"formula": "HfAl4C4", "space_group": "P-3m1", "property": "relaxed structure and formation energy", "method": {"name": "r²SCAN", "program": "dft", "known_error": "On alloys and other crystals with few anions or none in our tests, it missed measured formation enthalpies by 0.05 eV per atom and volumes by 1.5% on average. Its competing phases and elements may have used one too. Put on one zero, their energies agreed within 0.13 meV per atom in nine of ten, but about one magnetic run in fifty ended in another state."}, "notes": ["A learned potential took the relaxation's first steps, and DFT finished it. No distortion of lower symmetry was looked for, except any that an order of spins or orbitals brings, so the crystal may be unstable against one.", "The values with spin–orbit coupling rest on a further run, with no atom moved. All the others leave it out.", "The hull is built from a list of measured and predicted phases of these elements, in the same method. Most of those were relaxed by a learned potential and then loosely by DFT, which in a few left the potential's cell as it was.", "In our tests the cohesive energies of 22 transition metals missed by 0.4 eV per atom on average, and a compound carries its elements' errors in proportion.", "The states at the Fermi level are averaged over about 0.1 eV.", "A label such as Al1 counts that element's sites, in the structure's order.", "The formation energy is relative to hcp Hf, fcc Al and graphite.", "Our list of phases has no other structure of this formula, so none was compared."], "values": {"formation_energy_eV_per_atom": -0.407, "energy_above_hull_meV_per_atom": 12, "cohesive_energy_eV_per_atom": 6.09, "band_gap_eV": 0.0, "states_at_fermi_level_per_eV_per_atom": 0.12, "unenhanced_sommerfeld_coefficient_mJ_per_K2_per_mol_of_atoms": 0.29, "density_g_per_cm3": 5.29, "volume_Å3_per_atom": 11.67, "magnetic_order": "none", "formation_energy_with_spin_orbit_eV_per_atom": -0.407, "band_gap_with_spin_orbit_eV": 0.0, "states_at_fermi_level_with_spin_orbit_per_eV_per_atom": 0.12, "dimensions_of_bonding": 3, "is_polar": false, "nearest_neighbours_Å": {"Al–C": 1.92, "Hf–C": 2.34}, "neighbours": {"Hf": "6 C (3 at 2.34 and 3 at 2.36 Å), 3 Al at 2.98 Å and 9 Hf (3 at 3.29 and 6 at 3.33 Å) [HfC₆ octahedron]", "Al1": "4 C (1 at 1.93 and 3 at 2.13 Å), 3 Al at 2.96 Å and 3 Hf at 2.98 Å [AlC₄ tetrahedron, uneven bonds, angles 103 to 116°]", "Al2 and Al4": "4 C at 1.95 to 2.18 Å and 3 Al at 2.65 Å [AlC₄, with angles of 100 and 117°]", "Al3": "4 C (1 at 1.92 and 3 at 2.16 Å) [AlC₄ tetrahedron, uneven bonds, angles 101 to 117°]", "C1": "6 Hf at 2.34 Å", "C2": "6 Al at 2.16 Å", "C3 and C4": "5 Al at 1.92 to 2.18 Å", "C5": "3 Al at 2.13 Å and 3 Hf at 2.36 Å"}, "lowest_mixture_of_other_formulas": [{"formula": "Al4C3", "space_group": "R-3m", "share_of_atoms": 0.583, "formation_energy_eV_per_atom": -0.22, "structure_is_from": "the Materials Project"}, {"formula": "Hf3Al3C5", "space_group": "P6_3/mmc", "share_of_atoms": 0.407, "formation_energy_eV_per_atom": -0.713, "structure_is_from": "the Materials Project"}, {"formula": "C", "share_of_atoms": 0.009}], "energy_above_that_mixture_meV_per_atom": 12}, "structure": {"cell": {"a": 3.326, "c": 21.924}, "sites": [["Hf", "2d", "1/3", "2/3", 0.0608], ["Al", "2c", 0, 0, 0.165], ["Al", "2c", 0, 0, 0.3514], ["Al", "2d", "1/3", "2/3", 0.5454], ["Al", "2d", "1/3", "2/3", 0.7322], ["C", "1a", 0, 0, 0], ["C", "1b", 0, 0, 0.5], ["C", "2c", 0, 0, 0.2531], ["C", "2d", "1/3", "2/3", 0.6328], ["C", "2d", "1/3", "2/3", 0.8768]], "relaxed_in": "r²SCAN", "before_relaxation": {"source": "a calculated one from the Materials Cloud three-dimensional crystals database, as copied in the data set Massive Atomic Diversity", "space_group": "P-3m1", "cell": {"a": 3.321, "c": 21.881}, "sites": [["Hf", "2d", "1/3", "2/3", 0.0602], ["Al", "2c", 0, 0, 0.1636], ["Al", "2c", 0, 0, 0.3509], ["Al", "2d", "1/3", "2/3", 0.5456], ["Al", "2d", "1/3", "2/3", 0.7335], ["C", "1a", 0, 0, 0], ["C", "1b", 0, 0, 0.5], ["C", "2c", 0, 0, 0.2522], ["C", "2d", "1/3", "2/3", 0.6334], ["C", "2d", "1/3", "2/3", 0.8777]]}}, "notes_on_the_results": {"notes": ["Through its 6 C, Hf shares edges with 9 Hf and 3 Al, and corners with 3 Hf (Hf–C–Hf 180°) and 3 Al. Through its 4 C, Al1 shares edges with 3 Hf, and corners with 3 Hf and 10 Al (Al–C–Al 100 to 180°). Through their 4 C, Al2 and Al4 each share edges with 3 Al, and corners with 10 Al (Al–C–Al 100 to 180°). Through its 4 C, Al3 shares edges with 3 Al, and corners with 13 Al (Al–C–Al 100 to 180°).", "No moments survive from a start with parallel spins.", "It has no gap, as the valence and conduction bands overlap, by at least 0.46 eV.", "With spin–orbit coupling it has no gap, as the valence and conduction bands overlap by at least 0.47 eV. Without it there is none, as they overlap by at least 0.46 eV. The two overlaps come from different k-points, so a change in them needn't all be the coupling's."]}, "run_times": {"relaxation_and_ground_state": ["r²SCAN single point, 2 runs (18 atoms): 7 s (225 k-points, light settings) and 9 s (98 k-points, spin-polarised) on 4 vCPUs (AMD EPYC).", "r²SCAN single point, 2 runs (18 atoms): 5 s (225 k-points, spin-polarised, light settings) and 8 s (450 k-points) on 16 vCPUs (AMD EPYC).", "r²SCAN relaxation (18 atoms, 225 k-points, 5 steps): 7 s on 16 vCPUs (AMD EPYC).", "r²SCAN single point with band energies, 3 runs (18 atoms, 288 k-points): from 8 s (bands at 33 k-points) to 14 s (bands at 480 k-points) on 16 vCPUs (AMD EPYC), summing to 33 s.", "r²SCAN single point with density of states (18 atoms, 144 k-points, 1,152-point k-mesh for the density of states): 8 s on 16 vCPUs (AMD EPYC).", "r²SCAN+SOC single point with density of states (18 atoms, 144 k-points, 1,152-point k-mesh for the density of states): 27 s on 16 vCPUs (AMD EPYC).", "r²SCAN+SOC single point with band energies (18 atoms, 144 k-points, bands at 11 k-points): 11 s on 16 vCPUs (AMD EPYC).", "Together these used 27 vCPU-minutes."]}}